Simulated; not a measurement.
{"formula": "BiWSbO6", "space_group": "C2", "property": "piezoelectric response", "method": {"name": "r²SCAN, from the Berry phases and stresses of strained cells, the Born charges and the vibrations at Γ, at 0 K", "program": "dft", "known_error": "In our tests of r²SCAN on three crystals like wurtzite, d₃₃ was 2 to 20% from the measured one, and a soft crystal's coefficients, or those whose electrons' and atoms' parts largely cancel, can be much further off."}, "notes": ["The coefficients are the independent ones of one domain, in Voigt's notation, with x along a and y in the plane of a and b. e is for a held strain, and d for a free crystal. Both change sign in the inverted crystal.", "The values leave out spin–orbit coupling.", "The remaining notes are on the crystal's structure and ground state.", "With spin–orbit coupling a gap in r²SCAN is usually too narrow, so it needn't be nearer the real one than the gap without."], "caution": "Some of these results are doubtful; see the notes after them.", "structure": {"cell": {"a": 16.363, "b": 5.648, "c": 5.505, "beta": 90.09}, "sites": [["Bi", "4c", 0.1756, 0, 0.0138], ["W", "2a", 0, 0.5661, 0], ["W", "2b", 0, 0.07, 0.5], ["Sb", "4c", 0.1727, 0.4658, 0.4877], ["O", "4c", 0.0089, 0.3619, 0.7523], ["O", "4c", 0.0082, 0.8689, 0.7466], ["O", "4c", 0.1128, 0.1397, 0.4663], ["O", "4c", 0.1099, 0.6403, 0.0331], ["O", "4c", 0.2447, 0.3163, 0.239], ["O", "4c", 0.2563, 0.8139, 0.2592]], "relaxed_in": "r²SCAN", "starting_structure": "a calculated one from the Materials Project"}, "values": {"largest_longitudinal_e_C_per_m2": 4.15, "largest_longitudinal_d_pC_per_N": 65.5, "largest_shear_d_pC_per_N": 126, "size_of_hydrostatic_d_pC_per_N": 48.4, "largest_longitudinal_g_mV_m_per_N": 151, "largest_thickness_coupling_k2_percent": 54.9, "largest_shear_thickness_coupling_k2_percent": 63.0, "largest_clamped_film_e31f_C_per_m2": 2.2, "largest_harvesting_figure_GPa": 11.0, "e_C_per_m2": {"e14": 0.44, "e16": -0.87, "e21": -0.76, "e22": -3.77, "e23": -2.2, "e25": -0.13, "e34": -2.73, "e36": 0.12}, "d_pC_per_N": {"d14": 15.9, "d16": -16.4, "d21": 10.9, "d22": -45.7, "d23": -13.6, "d25": -6.9, "d34": -126, "d36": -10.9}, "elastic_constants_GPa": {"C11": 97.2, "C12": 24.9, "C13": 50.2, "C22": 86.0, "C23": 10.5, "C33": 169, "C44": 22.1, "C55": 53.0, "C66": 48.3, "C15": 0.3, "C25": -3.9, "C35": -4.5, "C46": -5.1}}, "ground_state": {"method": "r²SCAN", "program": "dft", "energy_above_hull_meV_per_atom": 13, "magnetic_order": "none"}, "notes_on_the_results": {"notes": ["The longitudinal e is largest in size along (x, y, z) = (−0.05, 0.81, 0.59), at −4.15 C/m². Of that, +0.21 comes from the electrons with the atoms held, and −4.36 from the atoms' shifts.", "A plate's most nearly longitudinal thickness vibration has a coupling k² of up to 54.9%, with the plate's normal along (x, y, z) = (0.04, 0.87, 0.49). Along it, the static permittivity with the cell held is 19.5, and the stiffness against stretching is 79 GPa. A shear thickness vibration's k² is up to 63.0%, with the normal along c. Its motion is along (x, y, z) = (0.00, 1.00, 0.00), with an e of 2.73 C/m² in size and a stiffness at zero field of 22.1 GPa. The static permittivity along that normal is 22.4.", "In a film that its substrate holds in the plane, the transverse coefficient e₃₁,f, which is the charge on its faces for a stretch in the plane, is up to 2.20 C/m² in size, with the film's normal along (x, y, z) = (−0.33, −0.33, 0.89). With that normal, e₃₁,f is −2.20 C/m² for a stretch along (x, y, z) = (0.51, 0.73, 0.46), against +0.49 for one across that. Of the −2.20, +0.20 comes from the electrons with the atoms held, and −2.40 from the atoms' shifts. The harvesting figure e₃₁,f²/ε is up to 11.0 GPa, with the normal along (x, y, z) = (0.53, 0.85, −0.03), where e₃₁,f is 1.86 C/m² in size and the film's relative permittivity is 35.5.", "In size, the largest longitudinal d is 65.5 pC/N, along (x, y, z) = (0.00, 0.70, 0.71). The largest voltage coefficient g of a plate with electrodes on its faces, which is d over the free crystal's permittivity, both along its normal, is 151 mV m/N, along (x, y, z) = (0.09, 0.80, 0.59). The largest shear coefficient of any cut is 126 pC/N in size, with the field along c, and the shear in a plane that contains the field. The hydrostatic coefficient, which is the polarisation that an equal pressure on all sides gives, is 48.4 pC/N in size. For a field along the polar axis, in whichever sense gives the larger result, the least of the three principal strain coefficients is −11.4 pC/N.", "The lowest vibration at Γ, at 24 cm⁻¹, is too near zero to tell whether the crystal would distort.", "The remaining notes are on the crystal's structure and ground state.", "Without spin–orbit coupling, a wide gap in r²SCAN of an oxide of Bi is typically within about 10% of the measured edge of absorption."]}, "run_times": {"this_property": ["r²SCAN DFPT Γ-point phonons, permittivity and Born charges with their ground state (18 atoms, 60 k-points, further k-points of its own for the field's response): 4.1 min on 4 vCPUs (AMD EPYC 9R45).", "r²SCAN single point with Berry-phase polarisation, 7 runs (18 atoms, 5×5×5 k-mesh): 7 to 28 s each on 16 vCPUs, summing to 2.0 min.", "r²SCAN single point with Berry-phase polarisation, 2 runs (18 atoms, 5×5×5 k-mesh): 50 to 51 s each on 4 vCPUs (Intel Xeon).", "Together these used 56 vCPU-minutes."]}}